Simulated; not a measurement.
{"material": "R-3 Mo₃Te₄(10-11) on I4/mcm Mo₅Si₃(100)", "family": "joints between two conductors", "design": {"substrate": "Mo5Si3", "film": "Mo3Te4", "fit": 1}, "method": "One abrupt interface between two stoichiometric slabs in vacuum, at 0 K, with the film strained to the substrate. Indices are on the axes of each space group's standard setting. Each crystal was relaxed beforehand in r²SCAN+rVV10 in VASP. The learned potential PET-MAD ranked its faces and endings, and with D3 chose the arrangement, and but for magnetic metals and some other magnets set the film's thinning and inner displacements and each slab's far face, which DFT holds as they are. r²SCAN+rVV10 in our DFT code (PAW, 480 eV, dipole correction) relaxed up to 6 Å on each side of the interface, and the same atoms of each slab alone, for up to three pairs of endings. The values are those of the pair with the highest work of separation less the cost of its two cuts, which is the potential's less what the bare slabs gain in DFT.", "check_against_measurements": {"summary": "The works were compared with published values for 30 pairs. The 6 pairs of solid elements, whose values rest on estimated surface energies, were 0.27 J/m² off (root mean square), but the 24 of a metal on a carbide, nitride or boride, mostly measured as liquid drops and then raised by 28% (the median by which the solid metals' calculated surface energies exceed their liquids' measured surface tensions), were 1.3 J/m² too high on average, and their differences hardly beat predicting none (1.15 against 1.26 J/m²). The work functions of 41 faces, nearly all of elements, were 0.31 eV off, and 0.11 eV too low on average. Works between other compounds, and the distance, are unchecked. About a fifth of the library was added after this comparison: most of its magnets, ordered alloys and semimetals, every crystal of over 24 atoms, and those with Pr, Nd or a noble gas.", "properties": {"work of separation": {"bar": "missed, with an error in a change of 1.18 J/m², against a bar of 0.45 and 1.44 for predicting no change", "least_change_taken_as_resolved": "1.45 J/m²"}, "contact potential": {"bar": "missed, with an error in a change of 0.41 eV, against a bar of 0.30 and 0.82 for predicting no change", "least_change_taken_as_resolved": "0.45 eV"}}}, "warnings": ["Nothing tests how far the two crystals would react in time, or whether this interface could be grown. Other faces, endings or oxygen contents can give very different values."], "substrate": {"formula": "Mo5Si3", "space_group": "I4/mcm", "lattice_lengths_A": [9.634, 9.634, 4.892], "face": "(100)", "cells_in_the_ending": 1, "outer_planes_before_relaxing": "Mo₂, Si₂ at 1.0 Å, Mo₂ at 1.9 Å, Mo₂Si₂ at 2.7 Å", "on_the_relaxed_bare_face": "each element's outermost atom lies at a depth of 0.0 Å for Mo and 0.5 Å for Si", "bare_work_function_eV": 4.18}, "film": {"formula": "Mo3Te4", "space_group": "R-3", "lattice_lengths_A": [10.278, 10.278, 11.773], "face": "(10-11)", "cells_in_the_ending": 1, "outer_planes_before_relaxing": "Te, MoTe at 0.8 Å, Te at 1.0 Å, MoTe at 2.0 Å", "on_the_relaxed_bare_face": "each element's outermost atom lies at a depth of 0.0 Å for Te and 0.9 Å for Mo", "note": "The lattice lengths are the unstrained crystal's, and the bare levels the strained film's.", "bare_work_function_eV": 4.9}, "fit": "2 cells of Mo₃Te₄(10-11) on 2 of Mo₅Si₃(100), with [10-1-2] along [010], in 94.3 Å² and 152 atoms; the film is strained by −2.1% and −4.8% in the plane and +1.5% along its normal", "values": {"work_of_separation_J_per_m2": 1.47, "shortest_distance_across_A": 2.6, "contact_potential_eV": 0.72}, "standard_errors": {"work_of_separation_J_per_m2": 0.11, "contact_potential_eV": 0.07, "shortest_distance_across_A": 0.02}, "definitions": {"work_of_separation_J_per_m2": "The energy to part the interface into two relaxed slabs, with the film still strained.", "shortest_distance_across_A": "The shortest distance between an atom of the substrate and one of the film.", "contact_potential_eV": "The film's work function less the substrate's, on the bare faces that join.", "standard_errors": "Rough allowances for tied endings, a field in a slab, charge in r²SCAN's bands or a semimetal's gap on the k-mesh. They aren't statistical, and leave out the method's own error."}, "search": ["the learned potential PET-MAD, with D3's dispersion, relaxed 30 placings of 3 pairs of endings, and has a work of separation of 1.60 J/m² for this one", "Mo₅Si₃ ends, before relaxing and in one cell of its face, in Mo₂, Si₂ at 1.0 Å, Mo₂ at 1.9 Å, Mo₂Si₂ at 2.7 Å", "Mo₃Te₄ ends, before relaxing and in one cell of its face, in Te, MoTe at 0.8 Å, Te at 1.0 Å, MoTe at 2.0 Å"], "other_endings": ["in the same DFT with Mo₅Si₃ ending in Mo₂, Mo₂Si₂ at 0.7 Å, Mo₂ at 1.5 Å, Si₂ at 2.4 Å, which ranks 0.00 J/m² behind: contact potential +0.57 eV and work of separation 1.69 J/m², with a bare work function of 4.33 eV for Mo₅Si₃ and Te–Mo nearest across (its joined cell's furthest atom, of Te, moved 0.55 Å)", "in the same DFT with Mo₅Si₃ ending in Si₂, Mo₂ at 0.5 Å, Mo₂ at 1.0 Å, Si₂ at 1.6 Å, which ranks 0.34 J/m² behind: contact potential +0.30 eV and work of separation 1.37 J/m², with a bare work function of 4.60 eV for Mo₅Si₃ and Te–Si nearest across (its joined cell's furthest atom, of Si, moved 0.85 Å)", "another pair of endings ties with the first, in this ranking or in the potential's alone, so its values could have come first"], "bonding": "shortest distance across 2.60 Å (Te–Si, the film's atom first); contacts within 1.17 times their covalent radii and 0.7 Å of both atoms' shortest: Te–Si 1.1 per nm² at 2.60 Å, Te–Mo 8.5 per nm² at 2.63–3.28 Å, Mo–Si 1.1 per nm² at 2.70 Å, Mo–Mo 3.2 per nm² at 3.05–3.40 Å", "structure": {"cell_A": [[0.0, 9.634, 0.0], [-9.784, 0.0, 0.0], [0.0, 0.0, 43.2]], "symbols": "Mo Mo Si Si Mo Mo Mo Mo Si Si Mo Mo Si Si Mo Mo Mo Mo Si Si Mo Mo Mo Mo Si Si Mo Mo Si Si Mo Mo Mo Mo Si Si Mo Mo Mo Mo Si Si Mo Mo Si Si Mo Mo Mo Mo Si Si Mo Mo Mo Mo Si Si Mo Mo Si Si Mo Mo Mo Mo Si Si Mo Mo Mo Mo Si Si Mo Mo Si Si Mo Mo Mo Mo Si Si Mo Mo Mo Mo Si Si Mo Mo Si Si Mo Mo Te Te Mo Te Te Mo Mo Mo Mo Te Te Mo Te Te Te Te Mo Te Te Mo Mo Mo Mo Te Te Mo Te Te Te Te Mo Te Te Mo Mo Mo Mo Te Te Mo Te Te Te Te Mo Te Te Mo Mo Mo Mo Te Te Mo Te Te", "substrate_atoms": 96, "positions_from_the_learned_potential_A": [[-2.45, 4.13, 7.48], [-4.89, 5.5, 7.48], [-9.78, 3.09, 8.11], [-2.44, 6.55, 8.11], [-9.78, 7.41, 9.13], [-2.44, 2.23, 9.13], [-1.22, 4.82, 9.83], [-3.67, 4.82, 9.83], [-1.22, 0.0, 9.59], [-3.67, 0.0, 9.58], [-4.89, 2.15, 10.5], [-2.45, 7.49, 10.5], [-4.89, 6.45, 11.45], [-2.44, 3.19, 11.45], [-4.89, 8.95, 11.9], [-2.45, 0.68, 11.9], [-2.44, 5.57, 12.46], [-9.78, 4.06, 12.46], [-2.45, 8.02, 12.99], [-0.0, 1.61, 12.99], [-2.45, 2.66, 13.86], [-0.0, 6.97, 13.86], [-3.67, 0.0, 14.6], [-1.22, 0.0, 14.6], [-3.67, 4.82, 14.6], [-1.22, 4.82, 14.6], [-2.45, 6.97, 15.34], [-4.89, 2.66, 15.34], [-2.44, 1.62, 16.2], [-4.89, 8.02, 16.23], [-2.45, 4.07, 16.74], [-4.9, 5.58, 16.74], [-9.78, 0.68, 17.3], [-2.45, 8.96, 17.3], [-9.77, 3.17, 17.74], [-2.46, 6.48, 17.74], [-9.77, 7.5, 18.7], [-2.45, 2.12, 18.66], [-1.22, 4.82, 19.28], [-3.67, 4.86, 19.34], [-1.23, 9.62, 19.59], [-3.67, 9.62, 19.61], [-4.9, 2.2, 20.01], [-2.43, 7.37, 20.1], [-4.89, 6.52, 21.12], [-2.36, 3.19, 20.89], [-2.47, 5.61, 21.87], [-9.76, 4.07, 21.79], [-7.34, 4.13, 7.48], [-9.78, 5.5, 7.48], [-4.89, 3.09, 8.11], [-7.33, 6.55, 8.11], [-4.89, 7.41, 9.13], [-7.34, 2.23, 9.13], [-6.11, 4.82, 9.83], [-8.56, 4.82, 9.83], [-6.12, 0.0, 9.59], [-8.56, 0.0, 9.58], [-0.0, 2.15, 10.5], [-7.34, 7.49, 10.5], [-9.78, 6.45, 11.45], [-7.34, 3.19, 11.45], [-9.78, 8.95, 11.9], [-7.34, 0.68, 11.9], [-7.34, 5.57, 12.46], [-4.89, 4.06, 12.46], [-7.34, 8.02, 12.99], [-4.89, 1.61, 12.99], [-7.34, 2.66, 13.86], [-4.89, 6.97, 13.86], [-8.56, 0.0, 14.6], [-6.12, 0.0, 14.6], [-8.56, 4.82, 14.6], [-6.12, 4.82, 14.6], [-7.34, 6.97, 15.34], [-9.78, 2.66, 15.34], [-7.34, 1.62, 16.2], [-0.0, 8.01, 16.22], [-7.33, 4.07, 16.74], [-9.78, 5.57, 16.74], [-4.89, 0.69, 17.3], [-7.34, 8.95, 17.31], [-4.89, 3.21, 17.74], [-7.34, 6.47, 17.76], [-4.92, 7.49, 18.73], [-7.33, 2.13, 18.66], [-6.12, 4.86, 19.37], [-8.55, 4.82, 19.33], [-6.12, 9.63, 19.6], [-8.56, 0.0, 19.59], [-9.77, 2.19, 20.06], [-7.35, 7.44, 20.17], [-0.06, 6.45, 21.0], [-7.36, 3.06, 21.01], [-7.37, 5.42, 21.94], [-4.88, 4.04, 21.75], [-8.94, 0.95, 35.72], [-0.96, 4.36, 35.07], [-1.54, 1.78, 34.73], [-2.2, 8.78, 34.82], [-4.07, 2.28, 33.91], [-9.18, 2.66, 33.51], [-0.0, 0.05, 33.26], [-1.79, 3.32, 32.64], [-2.4, 0.67, 32.41], [-7.52, 1.09, 32.05], [-9.4, 4.2, 31.16], [-0.26, 1.58, 31.1], [-0.9, 8.6, 30.9], [-2.75, 2.42, 30.24], [-8.89, 1.35, 28.52], [-0.94, 4.77, 27.94], [-1.63, 2.15, 27.69], [-2.27, 9.17, 27.62], [-4.16, 2.71, 26.87], [-9.27, 3.03, 26.4], [-0.16, 0.47, 26.1], [-1.95, 3.76, 25.63], [-2.56, 1.07, 25.33], [-7.74, 1.46, 24.75], [-9.6, 4.84, 24.33], [-0.44, 2.18, 23.96], [-1.01, 9.23, 23.56], [-3.06, 2.83, 23.38], [-4.05, 5.77, 35.72], [-5.85, 9.18, 35.07], [-6.43, 6.59, 34.73], [-7.09, 3.96, 34.82], [-8.97, 7.1, 33.91], [-4.29, 7.47, 33.51], [-4.89, 4.86, 33.26], [-6.68, 8.14, 32.64], [-7.29, 5.49, 32.41], [-2.63, 5.9, 32.05], [-4.51, 9.01, 31.16], [-5.15, 6.4, 31.1], [-5.8, 3.79, 30.9], [-7.64, 7.23, 30.24], [-3.99, 6.16, 28.52], [-5.87, 9.62, 27.8], [-6.47, 7.04, 27.61], [-7.16, 4.44, 27.56], [-8.99, 7.6, 26.75], [-4.35, 7.94, 26.26], [-4.97, 5.32, 26.14], [-6.71, 8.6, 25.41], [-7.38, 6.06, 25.23], [-2.74, 6.35, 24.73], [-4.59, 9.37, 23.83], [-5.26, 6.74, 23.78], [-6.08, 4.03, 24.08], [-7.73, 7.95, 22.92]], "relaxed_positions_A": [[-2.45, 4.13, 7.48], [-4.89, 5.5, 7.48], [-9.78, 3.09, 8.11], [-2.44, 6.55, 8.11], [-9.78, 7.41, 9.13], [-2.44, 2.23, 9.13], [-1.22, 4.82, 9.83], [-3.67, 4.82, 9.83], [-1.22, 0.0, 9.59], [-3.67, 0.0, 9.58], [-4.89, 2.15, 10.5], [-2.45, 7.49, 10.5], [-4.89, 6.45, 11.45], [-2.44, 3.19, 11.45], [-4.89, 8.95, 11.9], [-2.45, 0.68, 11.9], [-2.44, 5.57, 12.46], [-9.78, 4.06, 12.46], [-2.45, 8.02, 12.99], [0.0, 1.61, 12.99], [-2.45, 2.66, 13.86], [0.0, 6.97, 13.86], [-3.67, 0.0, 14.6], [-1.22, 0.0, 14.6], [-3.67, 4.82, 14.6], [-1.22, 4.82, 14.6], [-2.45, 6.97, 15.34], [-4.89, 2.66, 15.34], [-2.45, 1.61, 16.2], [-4.89, 8.03, 16.23], [-2.44, 4.05, 16.75], [-4.9, 5.59, 16.74], [-9.79, 0.7, 17.29], [-2.45, 8.94, 17.28], [-9.78, 3.2, 17.76], [-2.47, 6.47, 17.75], [-9.77, 7.5, 18.7], [-2.44, 2.11, 18.67], [-1.21, 4.85, 19.3], [-3.66, 4.85, 19.35], [-1.23, 9.62, 19.6], [-3.67, 9.61, 19.62], [-4.91, 2.19, 20.03], [-2.43, 7.37, 20.11], [-4.89, 6.51, 21.13], [-2.33, 3.22, 20.89], [-2.46, 5.67, 21.86], [-9.71, 4.08, 21.74], [-7.34, 4.13, 7.48], [-9.78, 5.5, 7.48], [-4.89, 3.09, 8.11], [-7.33, 6.55, 8.11], [-4.89, 7.41, 9.13], [-7.34, 2.23, 9.13], [-6.11, 4.82, 9.83], [-8.56, 4.82, 9.83], [-6.12, 0.0, 9.59], [-8.56, 0.0, 9.58], [-0.0, 2.15, 10.5], [-7.34, 7.49, 10.5], [-9.78, 6.45, 11.45], [-7.34, 3.19, 11.45], [-9.78, 8.95, 11.9], [-7.34, 0.68, 11.9], [-7.34, 5.57, 12.46], [-4.89, 4.06, 12.46], [-7.34, 8.02, 12.99], [-4.89, 1.61, 12.99], [-7.34, 2.66, 13.86], [-4.89, 6.97, 13.86], [-8.56, 0.0, 14.6], [-6.12, 0.0, 14.6], [-8.56, 4.82, 14.6], [-6.12, 4.82, 14.6], [-7.34, 6.97, 15.34], [-9.78, 2.66, 15.34], [-7.34, 1.6, 16.2], [-0.0, 8.03, 16.21], [-7.33, 4.05, 16.76], [-9.77, 5.6, 16.74], [-4.89, 0.71, 17.3], [-7.33, 8.94, 17.3], [-4.88, 3.22, 17.76], [-7.33, 6.46, 17.78], [-4.91, 7.47, 18.74], [-7.34, 2.14, 18.66], [-6.12, 4.84, 19.38], [-8.54, 4.83, 19.36], [-6.11, 9.62, 19.61], [-8.56, -0.01, 19.59], [-9.77, 2.19, 20.07], [-7.36, 7.45, 20.18], [-0.06, 6.47, 21.01], [-7.35, 3.05, 21.02], [-7.33, 5.45, 21.92], [-4.9, 4.01, 21.73], [-8.97, 0.92, 35.79], [-0.99, 4.33, 35.14], [-1.57, 1.74, 34.8], [-2.23, 8.75, 34.89], [-4.11, 2.25, 33.98], [-9.22, 2.63, 33.58], [-0.03, 0.01, 33.33], [-1.82, 3.29, 32.71], [-2.43, 0.64, 32.48], [-7.56, 1.06, 32.12], [-9.43, 4.17, 31.23], [-0.29, 1.55, 31.17], [-0.94, 8.57, 30.97], [-2.78, 2.38, 30.31], [-8.92, 1.32, 28.59], [-1.02, 4.74, 28.0], [-1.66, 2.11, 27.76], [-2.34, 9.14, 27.65], [-4.19, 2.63, 26.89], [-9.31, 3.01, 26.46], [-0.17, 0.44, 26.15], [-1.98, 3.72, 25.67], [-2.57, 1.02, 25.34], [-7.72, 1.47, 24.84], [-9.63, 4.76, 24.35], [-0.42, 2.11, 24.02], [-0.98, 9.16, 23.64], [-3.01, 2.8, 23.36], [-4.08, 5.74, 35.79], [-5.88, 9.15, 35.14], [-6.46, 6.56, 34.8], [-7.13, 3.93, 34.89], [-9.0, 7.06, 33.98], [-4.32, 7.44, 33.58], [-4.93, 4.83, 33.33], [-6.71, 8.11, 32.71], [-7.32, 5.46, 32.48], [-2.66, 5.87, 32.12], [-4.54, 8.98, 31.23], [-5.18, 6.37, 31.17], [-5.83, 3.75, 30.97], [-7.67, 7.2, 30.31], [-4.03, 6.13, 28.59], [-5.94, 9.57, 27.87], [-6.52, 6.97, 27.68], [-7.2, 4.39, 27.61], [-9.03, 7.54, 26.82], [-4.39, 7.86, 26.31], [-4.97, 5.24, 26.19], [-6.75, 8.56, 25.49], [-7.41, 6.0, 25.27], [-2.76, 6.29, 24.76], [-4.62, 9.34, 23.92], [-5.27, 6.7, 23.8], [-6.04, 4.02, 24.1], [-7.73, 7.92, 22.99]], "largest_force_eV_per_A": 0.069}, "run_times": ["structure search with the learned potential PET-MAD and D3 (152 atoms): 391 s on 16 vCPUs (AMD EPYC).", "r²SCAN+rVV10 relaxation of a slab in our DFT code, 7 runs (56 to 152 atoms): 85 to 575 s each on 16 vCPUs (AMD EPYC, Intel Xeon).", "r²SCAN+rVV10 single point of a slab in our DFT code, 3 runs (152 atoms): 225 to 255 s each on 60 vCPUs (AMD EPYC, Intel Xeon).", "r²SCAN+rVV10 single point of a slab in our DFT code, 4 runs (56 to 96 atoms): 38 to 187 s each on 16 vCPUs (AMD EPYC, Intel Xeon)."]}